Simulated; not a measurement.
{"material": "amorphous C₈₄H₁₆ at 2.665 g/cm³", "family": "covalent amorphous films", "design": {"base": "C", "second": "H", "second_percent": 16, "third": null, "third_percent": 0, "fourth": null, "fourth_percent": 0, "packing": 85}, "nominal_atomic_percent": {"C": 84.0, "H": 16.0}, "method": "One cell of this glass, which learned potentials quenched from the melt and DFT then relaxed. One cell's values scatter about the glass's. Springs hindered gas molecules from forming while it was hot, and where there is Si they also hinder any O from bonding to C or H. The density is an input. So fast a quench leaves far more dangling bonds than a real film has, and the composition may really crystallise or unmix. VASP then calculated the cells in r²SCAN+rVV10 at one k-point, without spin. A cell counts as relaxed if no force is over 0.15 eV/Å. A learned potential proposes how the ions follow a strain or a field, and directions in which it slides are pinned. That can leave one cell's modulus a fifth too high. The moduli are Voigt's averages, an upper bound. Neighbours are counted within 0.4 Å of the sum of their covalent radii but not across four-membered rings, and their means are over the atoms other than hydrogen. The mean bond length averages each kind of bond's median, and leaves out bonds to hydrogen. The formation energy is from the elements' crystals and molecules, whose runs had their own cutoff and k-meshes, with no correction. The electrons' responses are plain r²SCAN's. The spectrum is of independent electrons on a finer mesh, with the empty bands raised by HSE06's shift. The index is at 633 nm, from ε∞ in a finite field, with that spectrum's dispersion. A defect's absorption can pull a cell's index below √ε∞.", "check_against_measurements": {"summary": "Against measurements on deposited films, at their measured densities, this method's mean error, and its root-mean-square error in a change, were: Young's modulus 15% high and 31% (9 cases, and 4 with no value); index 31% high and 76% (10 cases, and 7 with no value); dielectric constant κ 4% low and 23% (13 cases, and 1 with no value). Over amorphous materials of all sorts, they were 1% high and 2% for 50 bond lengths, and 1% high and 13% for 53 coordination numbers. The index did no better than predicting no change. No formation energy or thermal conductivity was compared.", "properties": {"Young's modulus": {"bar": "missed, with an error in a change of 31%, against a bar of 22% and 143% for predicting no change", "least_change_taken_as_resolved": "37%"}, "dielectric constant κ": {"bar": "missed, with an error in a change of 23%, against a bar of 15% and 40% for predicting no change", "least_change_taken_as_resolved": "27%"}, "mean bond length": {"bar": "missed, with an error in a change of 2.7% among films, against a bar of 2% and 22% for predicting no change", "least_change_taken_as_resolved": "4%"}, "mean coordination number": {"bar": "missed, with an error in a change of 13% (15% among films), against a bar of 10% and 69% for predicting no change", "least_change_taken_as_resolved": "17%"}}, "failed": {"refractive index": "an error in a change of 76%, against a bar of 3.5% and 18% for predicting no change"}}, "atoms_in_the_cell": {"C": 94, "H": 18}, "density_g_per_cm3": 2.665, "youngs_modulus_gpa": 439.445, "mean_coordination": 3.447, "mean_bond_length_angstrom": 1.481, "formation_energy_ev_per_atom": 0.466, "pressure_gpa": 14.175, "bulk_modulus_gpa": 283.305, "shear_modulus_gpa": 176.985, "hse06_gap_between_levels_at_gamma_ev": 0.361, "failures": ["It gave no response to a field. Its gap in r²SCAN is under 0.25 eV, which is too narrow for a finite field."], "structure_from_the_learned_potential": {"cubic_cell_side_angstrom": 8.941, "positions_angstrom": {"C": [[3.969, 2.48, 3.965], [3.061, 2.002, 5.009], [6.157, 0.039, 2.255], [0.944, 0.246, 2.259], [0.635, 0.715, 4.889], [7.504, 8.672, 2.048], [8.285, 4.93, 5.018], [5.121, 8.314, 1.455], [4.404, 1.506, 3.069], [7.571, 8.159, 6.46], [4.711, 4.327, 5.3], [1.665, 4.142, 0.6], [1.303, 8.052, 5.179], [1.057, 1.383, 7.373], [5.946, 0.966, 4.672], [8.45, 3.032, 8.348], [8.63, 2.743, 3.518], [2.66, 6.451, 7.365], [0.006, 6.066, 4.583], [0.159, 6.519, 3.23], [2.337, 5.122, 5.436], [7.032, 4.759, 0.455], [2.434, 5.457, 0.737], [1.657, 0.029, 7.559], [4.226, 4.555, 2.839], [5.967, 3.451, 5.482], [2.657, 8.389, 0.82], [8.533, 1.207, 3.851], [3.41, 7.395, 6.51], [4.897, 3.119, 0.788], [0.135, 1.634, 8.53], [5.697, 1.063, 3.18], [2.638, 0.205, 8.654], [7.962, 6.481, 2.426], [1.37, 8.021, 1.492], [2.202, 7.497, 4.017], [3.812, 8.603, 1.655], [0.702, 4.05, 8.307], [8.589, 2.72, 5.89], [6.217, 4.962, 1.645], [1.859, 2.392, 2.174], [3.406, 0.477, 2.783], [4.81, 0.986, 7.91], [3.695, 1.229, 8.673], [3.411, 8.54, 4.019], [5.007, 4.234, 1.668], [5.739, 8.505, 4.986], [3.702, 2.402, 0.527], [2.934, 6.164, 4.451], [0.15, 1.339, 6.147], [6.726, 4.024, 6.635], [5.473, 7.292, 0.476], [4.064, 6.742, 5.234], [2.455, 5.966, 2.106], [6.061, 1.966, 5.606], [7.825, 0.596, 6.824], [2.91, 2.899, 6.172], [0.605, 4.17, 1.666], [7.288, 3.394, 0.233], [6.1, 2.659, 0.156], [3.11, 6.185, 8.641], [5.939, 1.702, 8.073], [7.709, 2.982, 6.996], [2.987, 0.52, 5.134], [7.345, 5.818, 8.604], [6.538, 7.666, 5.747], [8.596, 3.515, 4.793], [2.033, 1.093, 2.865], [7.888, 7.475, 1.22], [0.334, 8.162, 8.091], [7.387, 5.268, 6.196], [1.557, 5.859, 6.585], [0.688, 3.144, 2.508], [4.358, 3.78, 3.974], [6.818, 1.701, 6.894], [8.288, 0.407, 8.238], [6.8, 5.708, 2.662], [6.85, 7.038, 0.258], [5.115, 5.748, 5.457], [2.478, 2.916, 1.093], [0.592, 6.892, 5.761], [0.562, 5.085, 7.426], [3.446, 4.253, 6.085], [1.894, 1.266, 4.382], [1.507, 7.034, 2.693], [8.185, 5.84, 7.373], [8.605, 0.406, 2.646], [4.56, 6.483, 8.766], [4.645, 7.792, 4.322], [3.327, 5.593, 3.082], [6.318, 6.223, 5.783], [2.372, 8.526, 6.184], [8.606, 7.267, 6.968], [0.349, 7.485, 0.528]], "H": [[4.785, 0.313, 7.076], [0.645, 1.586, 0.534], [8.778, 4.897, 1.625], [5.067, 5.824, 8.069], [1.864, 3.083, 6.318], [6.478, 3.701, 4.546], [7.655, 2.957, 3.047], [3.358, 2.431, 7.028], [4.224, 7.788, 7.102], [0.619, 6.437, 0.382], [6.435, 5.592, 3.665], [6.008, 4.227, 7.421], [7.434, 0.201, 8.857], [5.0, 7.238, 3.447], [3.631, 4.59, 7.099], [1.672, 4.459, 4.901], [7.587, 1.071, 4.32], [1.808, 2.111, 7.379]]}}, "structure_relaxed_by_dft": {"cubic_cell_side_angstrom": 8.941, "positions_angstrom": {"C": [[3.952, 2.498, 3.926], [3.03, 2.037, 4.97], [6.176, 0.057, 2.238], [0.961, 0.251, 2.243], [0.645, 0.711, 4.887], [7.518, 8.677, 2.047], [8.255, 4.939, 5.007], [5.135, 8.326, 1.436], [4.397, 1.53, 3.056], [7.575, 8.158, 6.461], [4.689, 4.336, 5.325], [1.682, 4.114, 0.587], [1.296, 8.062, 5.186], [1.065, 1.39, 7.378], [5.949, 0.984, 4.647], [8.441, 3.023, 8.358], [8.633, 2.735, 3.51], [2.66, 6.481, 7.374], [8.936, 6.075, 4.585], [0.172, 6.502, 3.217], [2.336, 5.142, 5.456], [7.045, 4.733, 0.47], [2.472, 5.423, 0.759], [1.654, 0.034, 7.56], [4.258, 4.592, 2.862], [5.939, 3.448, 5.492], [2.669, 8.386, 0.809], [8.549, 1.205, 3.845], [3.423, 7.419, 6.521], [4.881, 3.115, 0.772], [0.142, 1.638, 8.531], [5.717, 1.1, 3.162], [2.644, 0.201, 8.645], [7.979, 6.473, 2.412], [1.381, 8.015, 1.495], [2.197, 7.506, 4.024], [3.816, 8.626, 1.64], [0.691, 4.057, 8.32], [8.586, 2.737, 5.882], [6.24, 4.93, 1.664], [1.883, 2.394, 2.181], [3.417, 0.475, 2.785], [4.794, 1.025, 7.852], [3.694, 1.231, 8.646], [3.406, 8.55, 4.021], [4.985, 4.252, 1.644], [5.766, 8.512, 4.944], [3.698, 2.391, 0.511], [2.929, 6.183, 4.476], [0.156, 1.348, 6.143], [6.711, 4.027, 6.641], [5.483, 7.3, 0.469], [4.068, 6.761, 5.244], [2.471, 5.966, 2.133], [6.047, 1.954, 5.623], [7.851, 0.606, 6.814], [2.881, 2.905, 6.157], [0.607, 4.152, 1.636], [7.298, 3.347, 0.28], [6.1, 2.631, 0.174], [3.094, 6.209, 8.651], [5.941, 1.697, 8.062], [7.698, 2.981, 6.99], [2.995, 0.536, 5.134], [7.338, 5.786, 8.614], [6.555, 7.669, 5.722], [8.575, 3.522, 4.779], [2.043, 1.085, 2.854], [7.905, 7.467, 1.231], [0.343, 8.165, 8.092], [7.375, 5.265, 6.191], [1.56, 5.878, 6.605], [0.69, 3.136, 2.495], [4.386, 3.803, 3.976], [6.827, 1.699, 6.888], [8.294, 0.403, 8.24], [6.807, 5.689, 2.666], [6.849, 7.011, 0.284], [5.104, 5.756, 5.471], [2.476, 2.897, 1.076], [0.58, 6.896, 5.773], [0.567, 5.105, 7.459], [3.432, 4.255, 6.108], [1.899, 1.259, 4.371], [1.512, 7.045, 2.697], [8.174, 5.823, 7.373], [8.622, 0.409, 2.631], [4.558, 6.408, 8.839], [4.64, 7.794, 4.318], [3.316, 5.602, 3.117], [6.313, 6.226, 5.774], [2.374, 8.538, 6.187], [8.608, 7.264, 6.974], [0.36, 7.477, 0.528]], "H": [[4.735, 0.415, 6.971], [0.656, 1.594, 0.536], [8.781, 4.879, 1.571], [5.059, 5.657, 8.235], [1.836, 3.095, 6.311], [6.45, 3.684, 4.549], [7.648, 2.921, 3.037], [3.339, 2.406, 6.998], [4.237, 7.825, 7.112], [0.611, 6.426, 0.375], [6.414, 5.633, 3.671], [6.011, 4.229, 7.443], [7.433, 0.198, 8.856], [4.977, 7.244, 3.422], [3.61, 4.564, 7.139], [1.665, 4.482, 4.912], [7.596, 1.068, 4.303], [1.832, 2.104, 7.424]]}}, "run_times": ["melt and quenches on learned NEPs in LAMMPS, and an anneal on PET-MAD-S 1.6, 6 runs (112 to 113 atoms): 3,844 to 5,460 s each on 4 vCPUs (AMD EPYC, Intel Xeon).", "r²SCAN+rVV10 relaxation in VASP, 4 runs (112 to 113 atoms): 250 to 376 s each on 16 vCPUs (AMD EPYC, Intel Xeon).", "a step, with no result, 3 runs: 40 to 63 s each on 16 vCPUs (AMD EPYC, Intel Xeon).", "r²SCAN+rVV10 elastic constants in VASP, 4 runs (112 to 113 atoms): 368 to 812 s each on 16 vCPUs (AMD EPYC, Intel Xeon).", "HSE06 levels in VASP, 3 runs (112 to 113 atoms): 72 to 229 s each on 16 vCPUs (AMD EPYC, Intel Xeon).", "r²SCAN optical spectrum in VASP, 3 runs (112 to 113 atoms): 272 to 438 s each on 16 vCPUs (Intel Xeon)."]}